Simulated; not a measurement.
{"material": "amorphous In₂O₃", "defect": "La in place of In", "method": "These results are calculated by density functional theory, in the hybrid HSE06 unless a key names another functional. The film is modelled by 6 periodic cells, with no surface, which were chosen from 8 for a low energy and a wide gap. First the learned potential PET-MAD-S 1.6 quenched them from the melt at about 60 K/ps, with springs to keep hot anions from pairing. r²SCAN then aged each by keeping whichever of over 100 local disturbances lowered it, and r²SCAN+rVV10 relaxed it to zero stress. Plain r²SCAN then relaxed its atoms once more. Each site is a random In atom of a cell. The film only relaxes about the defect, and isn't melted or annealed with it, so an impurity that was there during growth may be bonded otherwise. Our plane-wave PAW DFT code relaxed each charge at fixed volume and spin, first in r²SCAN (500 eV) from distorted starts and from the neighbouring charges' structures, and then in HSE06 (450 eV) from the best of those, at the k-point (¼, ¼, ¼), with Γ too for the band edges. Spin–orbit coupling and zero-point motion are left out. Charged cells have Kumagai and Oba's correction, and vertical levels that of Gake et al., both in our own code, with the film's dielectric constants from perturbation theory in r²SCAN, at Γ in one to three of its cells.", "known_error": "In our tests, mostly on vacancies, H and main-group guests in oxides and nitrides, a site's thermodynamic level in HSE06 moved by 0.05 eV in VASP at the same structures (root mean square), by 0.2 in a cell four times as large, and by 0.2 with 60% more starts, which moved a mean of six sites by 0.1. Most hardly moved, and a few by 1 eV or more. Those starts moved HSE06's vertical levels by 0.4 eV, and formation energies in both HSE06 and r²SCAN by 0.2, apart from two sites in Si₃N₄. Where we compared them, HSE06's gaps of such cells lay from about 1.5 eV under measured ones (SiO₂ and AlN) to about 1 over (Nb₂O₅), so whether a level near an edge is in a real film's gap isn't settled.", "check_against_measurements": "In HSE06, eleven vertical levels in amorphous oxides were 0.9 eV from measured absorption, photoemission and detrapping energies (root mean square), which misses our bar of 0.6, though an absorption also has the attraction that these leave out. The error in a change was 1.2 eV, against 2.1 for predicting none. HSE06's thermodynamic levels in two silicate glasses failed against redox potentials in melts: under 80% of pairs were in order, and changes were worse than predicting none. A melt compensates each charge and these cells don't, and the errors follow the defect's charge, by about 1 eV for each unit.", "definitions": "A level is the Fermi level at which two relaxed charges are equal in energy, whatever barrier lies between them. A vertical level keeps the atoms of its first charge, and has no attraction between electron and hole. Each method's edges are its own highest filled and lowest empty levels of the same cell with nothing added. They can be tail states, and they and the film's own traps can lie on the miscoordinated atoms that a fast quench leaves. U is the level at which a charge gains an electron less that at which it loses one. It is given only at sites where every carrier is on or beside the defect, and the spin on the La changes in both steps with no bond between anions made or broken, so its mean needn't be the difference of the mean levels. A carrier counts as spread if under about half of it lies in a sphere of 15 atoms' volume. So small a cell can't hold a shallow, hydrogen-like state. A state with no unpaired electron is spin-restricted. Each method has its own state of each charge, which is the lowest that it found, except that one with a spread carrier has to be 0.7 eV lower to count, and one with a carrier trapped elsewhere 0.5 eV. Charges that weren't tried can be lower, as the film itself can trap further carriers. A bond is any contact within 0.45 Å of the covalent radii's sum that no third atom bridges at over 80°. Formation energies have the Fermi level at the method's own valence edge, and exchange atoms with double hcp La and tetragonal In. They leave out what the glass itself gained, where undoing the defect shows a gain. If the La held all the change, its formal valence would be the charge plus 3. An atom's spin or share is that in its Voronoi cell.", "charges_tried": ["+1", "0", "−1"], "site": "3 of 6", "place_angstrom": [9.55, 10.64, 0.84], "bonds_of_the_In_that_was_there_in_r2scan": "O at 2.15, O at 2.16, O at 2.18, O at 2.19, O at 2.20, O at 2.24 Å", "the_host_cells_atoms_by_number_of_bonds_in_r2scan": {"In": {"5": 12, "6": 27, "7": 3}, "O": {"3": 9, "4": 54}}, "structure_before_relaxing_made_from_the_r2scan_host": {"lattice_angstrom": [[11.157, -0.24, 0.018], [-0.244, 11.034, -0.193], [0.017, -0.194, 11.084]], "positions_angstrom": {"In1": [0.47, 8.95, 3.51], "In2": [3.55, 8.64, 10.26], "In3": [1.09, 5.48, 7.4], "In4": [9.21, 4.5, 9.95], "In5": [7.95, 6.46, 6.85], "In6": [1.01, 10.67, 9.83], "In7": [0.74, 6.39, 1.38], "In8": [0.86, 4.03, 4.41], "In9": [8.56, 1.21, 9.35], "In10": [11.67, 1.39, 7.48], "In11": [6.11, 6.5, 10.21], "In12": [6.25, 3.25, 8.93], "In13": [3.61, 3.58, 2.26], "In14": [5.99, 6.28, 3.59], "In15": [4.14, 3.35, 5.49], "In16": [5.46, 0.88, 3.47], "In17": [9.49, 3.65, 6.98], "In18": [9.84, 6.18, 4.03], "In19": [6.58, 3.97, 1.04], "In20": [2.51, 0.36, 5.22], "In21": [7.52, 0.49, 6.23], "In22": [6.46, 9.7, 0.56], "In23": [8.75, 7.3, 1.02], "In24": [5.17, 8.95, 5.55], "In25": [7.95, 8.87, 3.91], "In26": [1.12, 2.9, 10.88], "In27": [4.37, 0.89, 0.36], "In28": [7.74, 9.24, 8.67], "In29": [1.61, 0.7, 2.09], "In30": [5.0, 0.0, 8.32], "In31": [10.63, 7.41, 9.22], "In32": [3.22, 5.49, 10.63], "In33": [4.6, 6.03, 7.37], "In34": [2.7, 6.57, 4.72], "In35": [7.37, 3.56, 4.64], "In36": [2.17, 9.01, 7.15], "In37": [3.51, 8.71, 2.14], "In38": [9.76, 3.06, 2.04], "In39": [10.11, 0.87, 4.12], "In40": [3.2, 2.87, 8.47], "In41": [10.21, 9.56, 6.38], "O42": [4.48, 7.74, 3.77], "O43": [10.48, 7.41, 2.28], "O44": [2.34, 7.29, 11.41], "O45": [11.59, 2.15, 3.17], "O46": [0.45, 10.48, 7.79], "O47": [2.77, 2.06, 6.6], "O48": [2.87, 4.49, 3.97], "O49": [7.67, 5.64, 0.16], "O50": [9.03, -0.25, 7.83], "O51": [0.63, 6.06, 5.23], "O52": [3.76, 10.48, 6.22], "O53": [8.0, 10.67, 10.46], "O54": [8.98, 1.17, 2.35], "O55": [1.64, 1.67, 9.26], "O56": [5.71, 4.85, 5.12], "O57": [0.26, 1.12, 0.41], "O58": [8.79, 10.46, 4.99], "O59": [6.82, 1.4, 8.03], "O60": [1.27, 7.44, 8.21], "O61": [9.19, 7.98, 7.71], "O62": [7.86, 4.43, 8.14], "O63": [9.8, 8.12, 4.79], "O64": [3.57, 1.82, 3.9], "O65": [5.04, 8.04, 0.63], "O66": [2.92, 9.96, 8.8], "O67": [5.2, 10.19, 10.09], "O68": [8.83, 2.22, 5.49], "O69": [5.4, 2.26, 1.7], "O70": [1.91, 7.46, 2.98], "O71": [3.68, 7.68, 6.34], "O72": [5.12, 5.07, 2.12], "O73": [2.73, 2.16, 1.0], "O74": [2.94, 5.16, 6.44], "O75": [2.05, 4.72, 1.01], "O76": [7.92, 3.87, 2.69], "O77": [4.59, 1.72, 9.54], "O78": [6.85, 7.59, 5.31], "O79": [4.83, 3.87, 7.57], "O80": [2.47, 10.46, 0.33], "O81": [7.9, 6.83, 2.96], "O82": [4.1, 6.83, 9.28], "O83": [-0.35, 10.62, 2.59], "O84": [10.3, 5.34, 8.24], "O85": [6.23, 9.78, 7.26], "O86": [6.24, 10.34, 4.36], "O87": [10.07, 2.36, 8.57], "O88": [10.81, 4.73, 2.88], "O89": [7.68, 2.82, 10.48], "O90": [2.0, 4.4, 9.26], "O91": [10.4, 3.61, 0.18], "O92": [8.73, 5.08, 5.48], "O93": [10.6, 9.11, 10.46], "O94": [0.36, 3.59, 6.43], "O95": [6.38, 6.82, 8.09], "O96": [7.57, 8.02, 10.38], "O97": [6.04, 2.02, 5.14], "O98": [8.12, 9.28, 1.8], "O99": [5.14, -0.52, 1.96], "O100": [1.11, 9.32, 5.44], "O101": [5.18, 4.52, 10.42], "O102": [0.42, 0.77, 5.58], "O103": [10.32, 6.18, 10.9], "O104": [2.32, 10.29, 3.16], "La105": [9.55, 10.64, 0.84]}}, "gap_in_hse06_ev": 2.2, "gap_in_r2scan_ev": 1.2, "levels": [{"charges": "+1/0", "above_valence_edge_in_hse06_ev": 1.14, "below_conduction_edge_in_hse06_ev": 1.06, "above_valence_edge_in_r2scan_ev": 0.42, "notes_on_hse06": ["Here the spin changes on the atoms beside the La, and hardly on the La itself."]}, {"charges": "0/−1", "above_valence_edge_in_hse06_ev": null, "below_conduction_edge_in_hse06_ev": null, "notes_on_hse06": ["Here there is no value, as a carrier is spread over the cell at charge −1."]}], "vertical_levels": [{"from_charge": "+1", "to_charge": "0", "above_valence_edge_in_hse06_ev": 2.41, "below_conduction_edge_in_hse06_ev": -0.21, "notes_on_hse06": ["Here it lies within the conduction band."]}, {"from_charge": "0", "to_charge": "+1", "above_valence_edge_in_hse06_ev": 0.12, "below_conduction_edge_in_hse06_ev": 2.08}], "states_in_hse06": [{"charge": "+1", "unpaired_electrons": 1, "carriers": "on or beside the defect", "lowest_of_the_charges_tried_at_fermi_levels": "below 1.14 eV", "formation_energy_in_r2scan_ev": -4.37, "correction_included_in_hse06_ev": 0.14, "bonds_of_the_added_La": "O at 2.27, O at 2.38, O at 2.42, O at 2.42, O at 2.46, O at 2.49, O at 2.64 Å", "atoms_with_most_spin": [{"atom": "O54", "spin": 0.86, "from_the_added_atom_angstrom": 2.6, "bonds": "In at 2.18, In at 2.25, La at 2.64 Å"}], "other_minima": [{"uncorrected_energy_over_this_in_hse06_ev": 0.48, "unpaired_electrons": 1, "carriers": "some trapped elsewhere in the film"}, {"uncorrected_energy_over_this_in_hse06_ev": 0.54, "unpaired_electrons": 1}], "unpaired_electrons_tried_in_either_method": [1], "starts": {"HSE06": 6, "r²SCAN": 17}, "largest_force_ev_per_angstrom": 0.011, "relaxed_positions_of_atoms_that_moved_over_0.15_angstrom": {"In3": [1.07, 5.48, 7.57], "In5": [7.68, 6.33, 6.78], "In6": [1.16, 10.74, 9.72], "In7": [0.74, 6.66, 1.31], "In8": [1.32, 3.51, 5.06], "In9": [8.31, 1.12, 9.38], "In10": [11.32, 1.27, 7.63], "In15": [4.44, 3.61, 5.56], "In18": [10.1, 6.05, 4.3], "In23": [8.85, 7.03, 1.28], "In27": [4.47, 0.98, 0.25], "In28": [7.59, 9.11, 8.62], "In29": [1.92, 0.67, 2.02], "In31": [10.49, 7.34, 9.14], "In33": [4.45, 6.21, 7.49], "In38": [9.92, 3.41, 2.08], "In39": [10.17, 1.06, 4.26], "In40": [3.09, 2.93, 8.28], "In41": [10.12, 9.39, 6.43], "O43": [10.61, 8.16, 1.8], "O44": [2.48, 7.41, 11.57], "O45": [11.24, 2.76, 3.52], "O47": [2.93, 2.35, 6.27], "O48": [3.04, 4.39, 4.1], "O51": [0.66, 5.69, 5.28], "O54": [9.14, 1.32, 2.36], "O56": [6.02, 5.03, 5.3], "O57": [0.49, 1.11, 0.42], "O60": [1.08, 7.5, 7.99], "O61": [9.05, 7.88, 7.6], "O63": [9.93, 8.05, 4.7], "O64": [3.25, 1.6, 3.52], "O68": [8.74, 2.17, 5.61], "O70": [1.74, 7.38, 3.12], "O72": [5.19, 4.98, 2.27], "O73": [2.83, 2.3, 0.85], "O76": [7.94, 3.6, 2.66], "O77": [4.5, 1.77, 9.39], "O79": [4.8, 4.05, 7.65], "O80": [2.6, 10.57, 0.21], "O81": [7.98, 6.71, 3.14], "O82": [3.97, 6.88, 9.36], "O83": [-0.1, 11.04, 2.8], "O86": [6.23, 10.48, 4.43], "O87": [9.8, 2.29, 8.63], "O88": [10.33, 5.45, 2.38], "O93": [10.85, 9.08, 10.14], "O94": [0.38, 3.56, 6.91], "O95": [6.29, 6.94, 8.15], "O97": [5.87, 2.24, 4.86], "O98": [7.95, 9.13, 1.92], "O100": [1.0, 9.6, 5.41], "O102": [0.62, 1.3, 5.58], "O104": [2.4, 10.08, 3.1], "La105": [9.76, 10.27, 0.79]}}, {"charge": "0", "unpaired_electrons": 0, "lowest_of_the_charges_tried_at_fermi_levels": "above 1.14 eV", "formation_energy_in_r2scan_ev": -3.95, "bonds_of_the_added_La": "O at 2.35, O at 2.36, O at 2.42, O at 2.45, O at 2.45, O at 2.47, O at 2.61 Å", "other_minima": [{"uncorrected_energy_over_this_in_hse06_ev": 0.16, "unpaired_electrons": 0}], "unpaired_electrons_tried_in_either_method": [0], "starts": {"HSE06": 2, "r²SCAN": 9}, "largest_force_ev_per_angstrom": 0.032, "relaxed_positions_of_atoms_that_moved_over_0.15_angstrom": {"In3": [1.06, 5.46, 7.55], "In5": [7.75, 6.35, 6.8], "In6": [1.15, 10.71, 9.72], "In7": [0.72, 6.57, 1.29], "In8": [1.29, 3.47, 5.05], "In9": [8.32, 1.16, 9.39], "In10": [11.26, 1.22, 7.62], "In15": [4.44, 3.53, 5.55], "In18": [10.08, 5.99, 4.24], "In23": [8.87, 7.03, 1.27], "In27": [4.53, 0.99, 0.25], "In29": [2.02, 0.58, 2.01], "In33": [4.47, 6.15, 7.47], "In34": [2.65, 6.4, 4.73], "In37": [3.54, 8.41, 2.13], "In38": [9.78, 3.25, 2.08], "In39": [10.18, 1.01, 4.15], "In40": [3.05, 2.88, 8.28], "In41": [10.17, 9.37, 6.37], "O43": [10.64, 8.11, 1.8], "O44": [2.45, 7.34, 11.51], "O45": [11.23, 2.78, 3.51], "O47": [2.91, 2.3, 6.26], "O48": [3.05, 4.32, 4.1], "O51": [0.66, 5.68, 5.27], "O54": [9.13, 1.27, 2.38], "O55": [1.55, 1.7, 9.12], "O56": [5.99, 4.96, 5.26], "O57": [0.54, 1.09, 0.44], "O58": [8.95, 10.41, 4.94], "O60": [1.12, 7.48, 8.02], "O61": [9.08, 7.91, 7.6], "O63": [9.97, 8.0, 4.69], "O64": [3.29, 1.52, 3.54], "O68": [8.76, 2.16, 5.63], "O70": [1.79, 7.26, 3.08], "O73": [2.86, 2.26, 0.85], "O77": [4.49, 1.75, 9.38], "O80": [2.63, 10.55, 0.17], "O81": [8.01, 6.73, 3.15], "O83": [0.07, 10.96, 2.86], "O87": [9.81, 2.32, 8.66], "O88": [10.31, 5.36, 2.33], "O89": [7.52, 2.79, 10.48], "O91": [10.38, 3.47, 0.13], "O93": [10.79, 9.13, 10.16], "O94": [0.38, 3.53, 6.91], "O97": [5.9, 2.16, 4.9], "O98": [7.96, 9.08, 1.89], "O99": [5.27, -0.43, 1.82], "O100": [1.06, 9.54, 5.38], "O102": [0.58, 1.25, 5.57], "O104": [2.52, 9.95, 3.05], "La105": [9.75, 10.39, 0.92]}}, {"charge": "−1", "unpaired_electrons": 1, "carriers": "some spread over the cell", "bonds_of_the_added_La": "O at 2.35, O at 2.36, O at 2.42, O at 2.45, O at 2.45, O at 2.47, O at 2.60 Å", "atoms_with_most_spin": [{"atom": "In5", "spin": 0.02, "from_the_added_atom_angstrom": 6.8, "bonds": "O at 2.03, O at 2.11, O at 2.18, O at 2.20, O at 2.33 Å"}], "other_minima": [{"uncorrected_energy_over_this_in_hse06_ev": 0.16, "unpaired_electrons": 1}], "unpaired_electrons_tried_in_either_method": [1], "starts": {"HSE06": 3, "r²SCAN": 9}, "largest_force_ev_per_angstrom": 0.018, "relaxed_positions_of_atoms_that_moved_over_0.15_angstrom": {"In3": [1.06, 5.47, 7.56], "In5": [7.75, 6.35, 6.81], "In6": [1.15, 10.71, 9.72], "In7": [0.72, 6.58, 1.3], "In8": [1.29, 3.48, 5.06], "In9": [8.32, 1.16, 9.39], "In10": [11.26, 1.22, 7.62], "In15": [4.44, 3.53, 5.55], "In18": [10.08, 5.99, 4.25], "In23": [8.87, 7.04, 1.26], "In27": [4.53, 0.98, 0.25], "In29": [2.01, 0.6, 2.01], "In33": [4.48, 6.16, 7.47], "In34": [2.65, 6.41, 4.73], "In37": [3.56, 8.45, 2.13], "In38": [9.79, 3.26, 2.08], "In39": [10.18, 1.02, 4.16], "In40": [3.05, 2.89, 8.28], "In41": [10.17, 9.37, 6.38], "O43": [10.64, 8.12, 1.8], "O44": [2.46, 7.35, 11.53], "O45": [11.24, 2.78, 3.51], "O47": [2.91, 2.3, 6.27], "O48": [3.04, 4.33, 4.11], "O51": [0.66, 5.69, 5.27], "O54": [9.12, 1.27, 2.39], "O55": [1.55, 1.7, 9.12], "O56": [5.99, 4.97, 5.27], "O57": [0.54, 1.09, 0.44], "O58": [8.95, 10.42, 4.95], "O60": [1.12, 7.49, 8.03], "O61": [9.08, 7.92, 7.6], "O63": [9.97, 8.01, 4.69], "O64": [3.3, 1.54, 3.54], "O68": [8.76, 2.16, 5.63], "O70": [1.79, 7.28, 3.08], "O73": [2.86, 2.26, 0.84], "O77": [4.49, 1.75, 9.38], "O79": [4.78, 3.99, 7.63], "O80": [2.63, 10.55, 0.18], "O81": [8.01, 6.73, 3.14], "O83": [0.06, 10.97, 2.86], "O87": [9.81, 2.33, 8.66], "O88": [10.32, 5.36, 2.34], "O89": [7.53, 2.79, 10.48], "O91": [10.38, 3.47, 0.14], "O93": [10.79, 9.14, 10.16], "O94": [0.38, 3.54, 6.92], "O97": [5.91, 2.15, 4.91], "O98": [7.97, 9.1, 1.9], "O99": [5.24, -0.46, 1.83], "O100": [1.06, 9.55, 5.39], "O102": [0.58, 1.25, 5.57], "O104": [2.52, 9.97, 3.07], "La105": [9.75, 10.4, 0.92]}}]}